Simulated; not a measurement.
{"formula": "CaZrO3", "space_group": "Pnma", "property": "vacancy", "of": {"defect": "Zr vacancy", "charge": 0}, "method": {"name": "r²SCAN supercell, relaxed in a fixed cell", "program": "dft", "known_error": "In 25 pure metals the vacancy's energy was 0.3 eV from the measured one on average and up to 1.1 eV off, and five vacancies other than O's in compounds with a gap were 0.2 to 1.1 eV too low; no alloy or metallic compound was checked, and of magnetic compounds only two oxides, whose O vacancies were 0.3 and 0.9 eV too high."}, "notes": ["It is in a supercell of 80 atoms that repeats every 11.2 Å.", "In the compound the chemical potential of Zr is at most its element's, and wherever it is lower, the vacancy costs less by as much.", "Only the neutral defect was calculated, though in a crystal with a gap a charged one may cost less.", "The remaining notes are on the crystal's structure and ground state.", "The gap in r²SCAN is typically 20 to 30% too narrow, by our tests."], "caution": "Some of these results are doubtful; see the notes after them.", "structure": {"cell": {"a": 5.771, "b": 8.013, "c": 5.579}, "sites": [["Ca", "4c", 0.0516, 0.25, 0.4862], ["Zr", "4a", 0, 0, 0], ["O", "4c", 0.4583, 0.25, 0.6078], ["O", "8d", 0.2002, 0.5573, 0.6975]], "relaxed_in": "r²SCAN", "starting_structure": "a measured one from the Crystallography Open Database"}, "values": {"formation_energy_with_its_atom_put_in_its_element_eV": 15.97, "element_as": "ω-Zr (space group P6/mmm, lower in r²SCAN than its usual form)", "change_of_net_moment_muB": 0.0}, "ground_state": {"method": "r²SCAN", "program": "dft", "energy_above_hull_meV_per_atom": 0, "magnetic_order": "none"}, "notes_on_the_results": {"notes": ["With no atom moved, it would take 20.61 eV in a run without spin, and perhaps far less with spin.", "Relaxing moves the nearest atoms: 6 O by between 1.05 Å inwards and 0.23 Å outwards. That counts only the distance from the site, and the whole move is up to 1.86 Å. The distances that shorten by 0.4 Å or more, to under 3.6 Å, are 1 Ca–O from 2.86 to 2.32 Å, 1 Ca–Ca from 4.05 to 3.60 Å, 2 O–O from 2.95 to 1.45 Å, 1 Ca–O from 5.02 to 3.30 Å, 1 O–Zr from 4.82 to 3.45 Å, 1 Ca–O from 5.11 to 3.55 Å and 4 more, which may include new bonds. One further Ca atom moves by 0.7 Å.", "The crystal's gap in r²SCAN is 4.58 eV, and the vacancy leaves 2.0 electrons in it, about 0.8 eV above the valence band, and 2.0 empty states in it, about 4.2 eV above the valence band. Further filled levels lie up to about 0.2 eV above the valence band.", "One Zr lies 8.0 Å away, about as far as the supercell reaches, yet its bond to one O, which is 6.0 Å from the defect, goes from 2.11 to 2.21 Å. So the distortion may be that of the defect and its copies together, and a lone one's may differ. A learned potential (PET-OMat) gave DFT its first guess. It also pushed the atoms around this vacancy to look for other minima, and the lowest that it reached in that way led DFT to a higher form. Six further starting structures for DFT had a new bond or two between the vacancy's anions. One of those gave the lowest form. Also relaxed: the same site from a starting structure with bonded anions, 0.08 eV higher (its largest move is O's 1.75 Å, its shortest new contact is O–O at 1.45 Å and its highest filled level lies about 0.8 eV above the valence band); the same site from a pushed guess, 0.14 eV higher (its largest move is O's 1.82 Å, its shortest new contact is O–O at 1.44 Å and its highest filled level lies about 0.7 eV above the valence band); the same site from a starting structure with bonded anions, 0.35 eV higher (its largest move is O's 1.84 Å, its shortest new contact is O–O at 1.45 Å and its highest filled level lies about 0.7 eV above the valence band); the same site from a starting structure with bonded anions, 1.29 eV higher; the same site from the undistorted crystal, 1.67 eV higher; the same site from a starting structure with bonded anions, 1.93 eV higher.", "The remaining notes are on the crystal's structure and ground state.", "Learned potentials relaxed some other structures of this formula and put them higher, and DFT didn't calculate them, so one may still be lower."]}, "run_times": {"this_property": ["The learned potential PET-OMat, relaxations of a supercell with a vacancy (79 atoms, 1 defect position): 69 s on 16 vCPUs (Intel Xeon).", "r²SCAN relaxation in a fixed cell, 10 runs (8 k-points): from 37 s (79 atoms, 9 steps) to 2.3 min (79 atoms, 17 steps) on 16 vCPUs (AMD EPYC), summing to 14 min.", "r²SCAN single point, 21 runs (79 atoms): from 25 s (8 k-points) to 55 s (8 k-points, spin-polarised) on 16 vCPUs, summing to 16 min.", "r²SCAN single point, 2 runs (20 atoms): 17 s (32 k-points) and 25 s (64 k-points) on 4 vCPUs (Intel Xeon Platinum 8259CL).", "Together these used 8.3 vCPU-hours.", "Its runs, timed or not, include those on the perfect crystal, but not any shared ones behind its element's energy."]}}